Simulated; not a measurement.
{"formula": "HfRhIrZn", "space_group": "F-43m", "property": "orbital make-up of the electronic states", "method": {"name": "r²SCAN, with Löwdin's projections of the states", "program": "our DFT code", "known_error": "In our tests on 61 crystals, our DFT code and VASP agreed within 0.05 eV on a centre and 1 point on a share nine times in ten, but another choice of orbitals often changes a share by 10 to 60% of itself, and typically moves a centre by 0.1 eV, or by 0.3 for an early metal's d and 0.7 for a metal's p."}, "notes": ["Our DFT code projects the states on free atoms' orbitals, made orthogonal by Löwdin's method, and our own script averages over energy, so counts and shares are approximate.", "A shell's centre is the mean energy of the middle 80% of its filled states, over all its element's atoms, and its marks are the means around their 10% and 90% points. Its count includes its share of the bonds, so a formally empty shell has one too.", "In our tests against measurement (in arXiv:1505.05245 and arXiv:2007.11150), r²SCAN put the d states of Zn and Cd 1.6 to 3.2 eV too high.", "Energies are from the Fermi level, and states are counted down to −12 eV, or −17 for Hf 5d and Zn 3d. A shell may have gaps between its marks, so its centre is a mean and needn't be a level. Weight in a distant band can pull a mark far out, and the centre too.", "Densities of states are of both spins, and are converged to about 5%, except beside narrow peaks and in dips. Those at the Fermi level are averaged over about 0.1 eV, so beside a steep edge they take in its tail.", "The rest of the states lies in shells that aren't named, such as most elements' outer s, or in no orbital, as between the atoms. Most metals' empty p shells aren't projected on, so their neighbours' counts and shares take in part of that weight.", "These states are calculated without spin–orbit coupling, which would split Hf 5d and Ir 5d."], "structure": {"cell": {"a": 6.251}, "sites": [["Hf", "4a", 0, 0, 0], ["Rh", "4c", 0.25, 0.25, 0.25], ["Ir", "4d", 0.75, 0.75, 0.75], ["Zn", "4b", 0.5, 0.5, 0.5]], "relaxed_in": "r²SCAN", "starting_structure": "a calculated one from the Alexandria database"}, "values": {"filled_shells": {"Hf 5d": {"electrons_per_atom": 3.1, "centre_eV": -3.59, "lower_mark_eV": -6.3, "upper_mark_eV": -1.1}, "Rh 4d": {"electrons_per_atom": 8.4, "centre_eV": -3.12, "lower_mark_eV": -5.1, "upper_mark_eV": -1.7}, "Ir 5d": {"electrons_per_atom": 8.2, "centre_eV": -3.26, "lower_mark_eV": -5.3, "upper_mark_eV": -1.7}, "Zn 3d": {"electrons_per_atom": 10.0, "centre_eV": -7.41, "lower_mark_eV": -7.6, "upper_mark_eV": -6.6}}, "states_at_the_fermi_level_per_eV_per_atom": 0.11, "mean_states_per_eV_per_atom_in_ranges_from_the_fermi_level": {"−1.5 to 0 eV": 0.35, "−0.3 to 0 eV": 0.065, "0 to 0.3 eV": 0.38, "0 to 1.5 eV": 0.5}, "shares_at_the_fermi_level_percent": {"Rh 4d": 29, "Hf 5d": 27, "Ir 5d": 19, "Zn 3d": 1, "the rest": 24}, "states_at_the_fermi_level_per_eV_per_atom_of_its_element": {"Hf 5d": 0.12, "Rh 4d": 0.13, "Ir 5d": 0.085, "Zn 3d": 0.003}}, "ground_state": {"method": "r²SCAN", "program": "our DFT code", "energy_above_hull_meV_per_atom": 0, "magnetic_order": "none"}, "notes_on_the_results": {"notes": ["Within 1.5 eV of the Fermi level the density of states, per eV and atom and averaged over about 0.1 eV, is highest (0.85) at the lower end of that range. Within 1.5 eV of the Fermi level it is lowest (0.061) at −0.15 eV."]}, "run_times": {"this_property": ["Our DFT code, r²SCAN single point with density of states (4 atoms, 10×10×10 k-mesh, 18×18×18 k-mesh for the density of states): 23 s on 4 vCPUs (AMD EPYC)."]}}